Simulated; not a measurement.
{"formula": "CaPdAsO6", "space_group": "P312", "property": "magnetic moments under pressure", "method": {"name": "r²SCAN, from cells of slightly less and more volume with the shape and atoms relaxed, at 0 K", "program": "dft", "known_error": "In our tests of r²SCAN on three strongly magnetic metals, the net moment's fall with pressure was within 12% of the measured one in two of them, but three times too small in YFe₂, and in 29 crystals whose d ln m/d ln V was 1 or more, another meta-GGA found no magnetic order in half, and typically differed by a factor of two in the rest."}, "notes": ["The remaining notes are on the crystal's structure and ground state.", "Without a U, r²SCAN can turn an insulating oxide or halide with moments into a metal.", "r²SCAN can give a metal moments that are too large, or that the real one lacks, and can choose the wrong order."], "caution": "The crystal's structure or ground state is in some doubt; see the notes after the results.", "structure": {"cell": {"a": 5.007, "c": 5.028}, "sites": [["Ca", "1a", 0, 0, 0], ["Pd", "1d", "1/3", "2/3", 0.5], ["As", "1f", "2/3", "1/3", 0.5], ["O", "6l", 0.3777, 0.0207, 0.7065]], "relaxed_in": "r²SCAN", "starting_structure": "a calculated one from the Alexandria database"}, "values": {"log_moment_slope_with_log_volume": 0.05, "hydrostatic_bulk_modulus_GPa": 108}, "ground_state": {"method": "r²SCAN", "program": "dft", "energy_above_hull_meV_per_atom": 93, "magnetic_order": "ferromagnetic"}, "notes_on_the_results": {"notes": ["With 2% less and more volume (steps of 0.02 in ln V), and the shape and atoms relaxed, in the same magnetic order, the pressure changes by +2.27 and −2.07 GPa, which is a bulk modulus of 108 GPa. Each 1% of volume changes a by 0.15% and c by 0.69%.", "The integral of the spin density's size, which is 0.12 μB per atom, changes by −0.10% when squeezed and by +0.10% when stretched, so d ln m/d ln V is 0.05. The net moment doesn't change.", "The remaining notes are on the crystal's structure and ground state.", "The Pd ions lie on a symmetry axis and, by a rough count from the net moment, may have their d level partly filled. Uniform strains that split it led to no clearly lower state, but no run started from a Jahn–Teller distortion that alternates from ion to ion. So r²SCAN could have missed a gap that needs such a distortion, or an order of the orbitals or charges."]}, "run_times": {"this_property": ["r²SCAN relaxation in a fixed cell, 5 runs (9 atoms, 10×10×10 k-mesh, spin-polarised): from 16 s (1 step) to 29 s (4 steps) on 16 vCPUs (AMD EPYC), summing to 1.9 min."]}}